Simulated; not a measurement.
{"formula": "ZnAlPSe", "space_group": "R3m", "property": "point defect", "of": {"defect": "In on Zn's site"}, "method": {"name": "HSE06 supercell at one k-point, with the atoms held where r²SCAN left them after a search in PBEsol, and corrected for its size", "program": "VASP 6.6.1, with our DFT code for the band gap and the permittivities, and pydefect 0.10.1 for the correction"}, "notes": ["Charges from +1 to −1 were calculated, in a supercell of 48 atoms whose images lie 10.4 Å apart. There, at one mean-value k-point, away from Γ, VASP relaxed twelve defect structures with PBEsol, and then, with r²SCAN, the best at each charge that the defect held. A relaxation stops, often at its first step in the second functional, once it is predicted to gain under 4 meV more in the first or 8 meV in the second, and that gain is counted. One that runs out of steps may have up to 50 meV left. The size correction (after Kumagai and Oba) uses a static permittivity of 9.4 to 9.6 by axis.", "Only the nearest neighbours are listed, so longer bonds may be left out.", "The remaining notes are on the crystal's structure and ground state.", "The gap in r²SCAN is typically 20 to 30% too narrow, by our tests."], "caution": "Some of these results are doubtful; see the notes after them.", "values": {"host_band_gap_eV": 2.91, "stable_charges": null, "transition_levels": [{"charges": "+1/-1", "above_valence_band_eV": null, "below_conduction_band_eV": null}]}, "structure": {"cell": {"a": 3.924, "c": 19.337}, "sites": [["Zn", "3a", 0, 0, 0], ["Al", "3a", 0, 0, 0.4908], ["P", "3a", 0, 0, 0.1207], ["Se", "3a", 0, 0, 0.617]], "relaxed_in": "r²SCAN", "starting_structure": "a calculated one, made by putting other elements into a structure from the Materials Project or the Crystallography Open Database and relaxing it with the learned potential PET-OMat"}, "ground_state": {"method": "r²SCAN", "program": "our DFT code", "energy_above_hull_meV_per_atom": 9, "magnetic_order": "none"}, "notes_on_the_results": {"notes": ["VASP then ran HSE06 on four of the defect's structures and on the perfect cell, with the atoms held. Those are the states that were stable in r²SCAN or might become so, and the hybrid hasn't tested any other charge. The valence-band top is the perfect cell's highest level, moved by r²SCAN's step from its k-point to the true top, and the gap of 2.9 eV is HSE06's by our DFT code.", "As the Fermi level rises through the gap, the defect's charge seems to go from +1 to −1. (+1/−1) isn't settled: at a charge of 0, the study in r²SCAN, with self-interaction taken out, traps its electron, and the hybrid binds it less than that study does, and by under 0.6 eV if at all, on a structure from that study. Whatever that state's energy, the charges +1 and −1 cross 2.63 eV above the valence-band top and 0.28 eV below the conduction-band bottom, so the donor level is at least that deep. The charge of −1 may not be stable at all, since the state at a charge of 0 may lie lower.", "Counting from the valence-band top, the study from r²SCAN's energies, in the same gap, has (+1/0) at 2.47 eV; (0/−1) unsettled at 2.72 eV. That study's energy at a charge of 0 isn't plain r²SCAN's, whose self-interaction tends to spread a carrier. The trapped electron's energy is taken from its orbital, as calculated in the same structure without that carrier. Not all of that study's levels are settled.", "At a charge of +1, it has 1 P at 2.48 Å and 3 Se at 2.57 Å, where Zn had 1 P at 2.33 Å and 3 Se at 2.46 Å. At a charge of −1, it has 1 P at 2.61 Å, 2 Se at 2.69 Å, 1 Al at 2.93 Å and 2 Zn at 3.04 Å, where Zn had 1 P at 2.33 Å and 3 Se at 2.46 Å (of which 1 Se is now 3.35 Å away), and lies 1.2 Å off the site.", "With self-interaction taken out, the study in r²SCAN traps an electron 0.44 eV from the conduction-band bottom, at a charge of 0. Methods can differ by half an eV or more on such a carrier, even on one structure.", "These further numbers aren't settled. A state at a charge of 0 isn't counted, since a carrier is bound less than in r²SCAN with its self-interaction taken out. If it is counted, then by HSE06's own states, at +1, 0 and −1, the metastable (+1/0) lies 0.17 eV below the conduction-band bottom.", "HSE06 often makes so wide a gap too narrow, by a few tenths of an eV or, in the widest, by over 2 eV, so levels may lie further from one edge or both than is given, and one just inside the true gap may be missed."], "on_the_method": {"known_error": "Twenty donors' levels were 0.13 eV from measured ones on average, but the eight deeper than 0.1 eV were 0.3 off and the worst 1.2."}}, "run_times": {"this_property": ["Our DFT code, r²SCAN single point (4 atoms, 108 k-points): 4 s on 4 vCPUs (Intel Xeon 6975P-C).", "Our DFT code, HSE06 single point (4 atoms, 108 k-points): 13 s on 16 vCPUs (AMD EPYC).", "Our DFT code, r²SCAN single point with band energies (4 atoms, 256 k-points, bands at 4 k-points): 7 s on 4 vCPUs (AMD EPYC).", "Our DFT code, r²SCAN DFPT Γ-point phonons, permittivity and Born charges with their ground state (4 atoms, 196 k-points, further k-points of its own for the field's response): 34 s on 4 vCPUs (AMD EPYC).", "pydefect, finite-size charge corrections, 19 runs: 2 to 4 s each on 4 vCPUs (AMD EPYC), summing to 47 s.", "Its runs, timed or not, include those on the perfect crystal, and the semilocal search for the defect's structures."]}}